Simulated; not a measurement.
{"formula": "Na2ZnV2O7", "space_group": "P-42_1m", "property": "surface energy and band edges", "of": {"face": "(0 0 1)", "termination": "2 Na, with 2 O at 1.24 Å beneath it as cut"}, "method": {"name": "r²SCAN on a slab, with HSE06 for the band edges that are marked so", "program": "dft", "known_error": "In our tests on ten faces, ionisation energies were on average 0.4 eV off in HSE06 and 0.8 in r²SCAN, and up to 1.1 and 1.7 too low (MgO), and seven faces' affinities 0.3 and 0.4 eV off on average, and up to 0.9 and 1.2; the surface energy is untested."}, "notes": ["The band edges are the crystal's own, and leave out the face's states in the gap.", "The cut parts a slightly buckled plane of atoms, and a face that ends in the whole plane can have very different values.", "The cut breaks 23.5 Na–O (2.46 to 2.96 Å) bonds per nm², for the two new faces together.", "The slab is bare and stoichiometric. A learned potential (PET-OMat) chose its cut and starting positions, from which r²SCAN relaxed it, with its middle held. A reconstruction may have been missed.", "The remaining notes are on the crystal's structure and ground state.", "In a chromate or an alkali metal's vanadate, the gap in r²SCAN can be too wide, as four were by 15 to 23% in our tests."], "caution": "Some of these results are doubtful; see the notes after them.", "values": {"surface_energy_J_per_m2": 0.28, "ionisation_energy_eV": 5.69, "electron_affinity_eV": 2.1, "ionisation_energy_hse06_eV": 6.55, "electron_affinity_hse06_eV": 1.65, "gap_at_face_eV": 3.46, "empty_surface_states_below_conduction_bottom_eV": 0.12, "tensile_surface_stress_averaged_over_directions_N_per_m": -0.6, "outer_atoms_move_out_from_slab_middle_A": {"Na": -0.55}}, "structure": {"cell": {"a": 8.248, "c": 5.062}, "sites": [["Na", "4e", 0.1639, 0.6639, 0.4915], ["Zn", "2a", 0, 0, 0], ["V", "4e", 0.3548, 0.8548, 0.0776], ["O", "2c", 0, 0.5, 0.7975], ["O", "4e", 0.3526, 0.8526, 0.7527], ["O", "8f", 0.0954, 0.171, 0.7924]], "relaxed_in": "r²SCAN", "starting_structure": "a calculated one from the Materials Project", "slab": {"atoms": 96, "thickness_A": 20.2, "surface_cell": {"a": 8.25, "b": 8.25, "gamma": 90.0}}}, "ground_state": {"method": "r²SCAN", "program": "dft", "energy_above_hull_meV_per_atom": 12, "magnetic_order": "none"}, "notes_on_the_results": {"notes": ["Relaxed in a learned potential, the crystal itself gains a little by distorting, which may have lowered this surface energy by up to 0.02 J/m²."]}, "run_times": {"this_property": ["The learned potential PET-OMat, first guess at the structure, which DFT may not use (24 atoms): 15 s on 4 vCPUs (AMD EPYC).", "The learned potential PET-OMat, screening and relaxations of candidate slabs, 3 runs (at most 128 atoms): from 2.8 min (1 face) to 14 min (12 faces) on 16 vCPUs, summing to 21 min.", "r²SCAN relaxation in a fixed cell (72 atoms, 4 k-points, cell with vacuum, 6 steps): 34 s on 4 vCPUs (AMD EPYC 9R45).", "r²SCAN relaxation in a fixed cell, 7 runs (cell with vacuum): from 24 s (96 atoms, 4 k-points, 7 steps) to 2.2 min (48 atoms, 8 k-points, 11 steps) on 16 vCPUs, summing to 7.5 min.", "r²SCAN single point, 6 runs: from 15 s (24 atoms, 54 k-points) to 64 s (72 atoms, 9 k-points, cell with vacuum) on 4 vCPUs, summing to 3.9 min.", "r²SCAN single point, 9 runs (cell with vacuum): from 14 s (96 atoms, 9 k-points) to 63 s (120 atoms, 9 k-points) on 16 vCPUs, summing to 3.9 min.", "r²SCAN single point with band energies, 4 runs (cell with vacuum): from 70 s (96 atoms, 9 k-points, bands at 10 k-points) to 4.7 min (120 atoms, 9 k-points, bands at 14 k-points) on 16 vCPUs, summing to 8.7 min.", "r²SCAN single point with band energies, 2 runs (24 atoms, bands at 1 k-point): 9 s (16 k-points) and 13 s (36 k-points) on 4 vCPUs (Intel Xeon).", "HSE06 single point with band energies (24 atoms, 16 k-points, bands at 1 k-point): 33 s on 16 vCPUs (AMD EPYC).", "HSE06 single point, 4 runs (cell with vacuum): from 63 s (48 atoms, 6 k-points) to 3.6 min (72 atoms, 4 k-points) on 16 vCPUs, summing to 8.6 min.", "Together these used 14 vCPU-hours.", "These runs were for 4 cuts of its faces together."]}}